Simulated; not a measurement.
{"title": "Selective deposition: binding and first reactions of PH₃ [phosphine] on Si(110), with one H on each top Si atom", "notation": "A star marks what is bound to the surface.", "series": [{"series": "Selective deposition: PH₃ [phosphine] on each surface", "what_changes": "the surface"}, {"series": "Selective deposition: each precursor on Si(110), with one H on each top Si atom", "what_changes": "the precursor"}], "method": {"slab": "The slab was cut from the bulk crystal, with 5 atomic layers and an H-capped back. The lowest layer and its H are held. For this record DFT relaxed all but the 24 held atoms of the slab's 84 (Si₆₀H₂₄), in a periodic cell of 11.53 by 10.87 Å at 90° (1.25 nm²) that is 27.5 Å high.", "dft": "Plane-wave PAW DFT, with a cutoff of 510 eV (around which the plane waves fade out), a 2×2 mesh of k-points shifted from Γ by 0.5 and 0.5 of a step, Gaussian smearing of 0.01 eV and a dipole correction. Each gas is one molecule in a box, at the same cutoff. Structures were converged on r²SCAN+rVV10's own forces, to 0.03 eV/Å unless a doubt says otherwise, by our optimiser, in which a learned potential only chooses the next point. Each energy is then a single point with a search for lower electronic states, magnetic ones included. The values in HSE06-D3(BJ), optB88-vdW, rev-vdW-DF2 and ωB97M-V are such single points on r²SCAN+rVV10's structures, and not those methods' own minima or saddles.", "search_for_poses": "Poses of the whole molecule were proposed by the learned potential PET-MAD-S 1.6.0 and another learned potential, from 208 starts and by brief heating. DFT relaxed 6 of the lowest. The bound state is the lowest that stayed whole, of those and of the reactions' own starts, and a lower one may exist.", "search_for_reactions": "The sorts of reaction were chosen by rule, from the molecule's groups and the face's sites. Each was searched with the potential PET-MAD (PET-MAD-S 1.6, learned from r²SCAN without spin), with D3(BJ) added, from many docked starts at a few sites of each kind and from the lowest poses, by climbing from half-made bonds and by driving them. A second search with a learned potential proposed further paths. DFT followed the likeliest paths of the likeliest sorts, going by their tops and by how firmly their products are held. A product is its own path's, and a lower one may lie at another site. A saddle has a negative curvature in DFT, and was followed down on both sides. No barrier was searched for between the gas, the bound state and a path's own start. A lower path, or another reaction altogether, may exist.", "warnings": "The optimiser's points go through the program's interface for dynamics, which can warn of a trajectory's energy whenever the search jumps to an unrelated structure. A real change of electronic state at a given structure shows against its single point, and is then listed as a doubt.", "states": "All of these are r²SCAN+rVV10's, unless a key names another method. An atom's number is its place in the cell, and a bonded neighbour is any atom within about 1.3 times the sum of the covalent radii, which at a saddle can be a mere contact. Energies count from the surface before the step, with any arriving gas far away. An imaginary wavenumber is from DFT's curvature along a direction that the optimiser's model gave, so its size is a lower limit. Bader's charges are left out where their basins were doubtful, and on a slab with covalent bonds between like atoms, where their signs can mislead. Löwdin's are on another scale, and are too positive by the electrons that their orbitals miss, as their mean shows. A slab's gap and edges are those of the whole thin slab at its k-points, surface states and underside included, so they aren't the material's own. Those points omit Γ, so they can overstate even the slab's gap, and serve only to compare states. Where a molecule has no bound empty level, its LUMO is a state of its box. The dipole is the whole cell's, and is positive where its positive end is on top. Lists of vibrations hold the other atoms still, and so can give a smaller imaginary one. Positions are those of the molecule and the atoms that hold it, with the vacuum along +z."}, "known_errors": ["This method's transition states missed our check against measurements: r²SCAN+rVV10 put 18 of 19, mostly of small molecules on silicon and metals, lower against the gas than experiments do, and was off by 0.38 eV on average (76% of their mean size, or 3.7 decades in a rate at 250 °C), and rev-vdW-DF2 by 0.30 eV (59%). A second check judged r²SCAN+rVV10's mean errors by pass marks that we fixed beforehand. Its measurements are mostly of small molecules, and its desorptions mostly of weakly bound ones, near 200 K. The 55 free-energy barriers to desorption from metals were 22% off, mostly too high, which passes, but is no better than guessing one value for all (rev-vdW-DF2 was 30% off, mostly too low, and misses). Without Au and Ag r²SCAN+rVV10's error is 32%, which would miss. The 31 on bare oxides and graphite were 18% off, which passes (rev-vdW-DF2 was 29% off, and misses). The 20 prefactors of desorption were 1.5 decades off, mostly too high, which only just passes, but is no better than guessing one value for all. The 16 free-energy barriers to a first reaction on metals were 26% off, mostly too low, which misses (rev-vdW-DF2 was 26% off, mostly too low, and misses). The 14 free-energy barriers to a layer's decomposition on metals were 51% off, mostly too high, which misses, and is no better than guessing one value for all (rev-vdW-DF2 was 50% off, and misses). The worst was four times too high, in a perfect layer that left its fragments no free site, and 3 more layers gave no value. The 10 chances that a precursor reacts at a collision were 4.2 decades off, too high in 8, which misses, and is no better than guessing one value for all (rev-vdW-DF2 was 4.0 decades off, too high in 8, and misses). About half of those references are our estimates from the dose that saturates a face, whereas the calculation is for its best site. The 12 chances that H₂ or CH₄ reacts at a collision with a metal were 1.6 decades off, too high in 12, which passes (rev-vdW-DF2 was 1.0 decades off, too high in 10, and passes). The 43 full layers' densities were 27% off, which misses. On metals the outcome was right for 42 of 43 molecules that react on heating, and 18 of 27 that leave whole, which misses. Another 5 of its slowest cases hadn't ended. No rate was checked for a precursor of Mo, Ru or Hf, on a native oxide, or for any precursor on a layer.", "In r²SCAN+rVV10, 39 bound states moved by 0.02 eV on average (1% of the binding), and by 0.2 eV at most. The tops of 34 fastest reactions moved by 0.11 eV (11% of the barrier): four were lower by 0.1 to 0.5 eV, and three were higher, the worst by 0.8 and 1.2 eV. Once a slower reaction's top fell by 0.5 eV, which made it the fastest. Both searches share their potentials and their rules for sites, so they can miss the same path.", "Outside the rates, energies are electronic ones, extrapolated to no smearing, with no zero-point, thermal or entropy terms and no spin–orbit coupling. They hold for this slab and coverage, and the slab's size wasn't varied for this case.", "The face is one ideal slab, without steps, defects or impurities other than any that its description names, and it carries one such molecule in each cell.", "These are calculated steps on ideal slabs, and no forecast of whether or where a film grows, even where the methods agree. A rule that we built on such steps called 22 of 50 published cases of selective deposition rightly (44%), where always saying “no selectivity” gets 25."], "binding": {"value": {"quantity": "adsorption energy, which is negative where it binds. With its sign turned it's the barrier to desorption, if none lies in the way of adsorption", "eV": {"r²SCAN+rVV10": -0.14, "HSE06-D3(BJ)": -0.21, "optB88-vdW": -0.21, "rev-vdW-DF2": -0.16, "ωB97M-V": -0.18}, "agreement": "The slab's 5 methods with dispersion agree on the sign, and span 0.07 eV, or 50% of r²SCAN+rVV10's value."}, "relaxed_poses_above_the_lowest_in_r²SCAN+rVV10_eV": "0.00, 0.00, 0.00, 0.01, 0.02, 0.02. These are the relaxations' own energies, before any search for a lower magnetic state.", "held_by": "no bond or hydrogen bond, going by distances", "shortest_distances_Å": {"its P to the face's H": 3.0}, "states": {"the surface alone": {"bonded_neighbours_Å": {"Si52": "H76 1.50, Si59 2.34, Si57 2.34, Si47 2.35", "H76": "Si52 1.50"}, "loewdin_charges_e": {"Si52": 0.14, "H76": -0.05, "mean of all atoms": 0.04}, "gap_eV": {"r²SCAN+rVV10": 2.07, "HSE06-D3(BJ)": 2.5}, "band_edges_from_the_vacuum_eV": {"r²SCAN+rVV10": {"highest_filled": -5.3, "lowest_empty": -3.23}, "HSE06-D3(BJ)": {"highest_filled": -5.52, "lowest_empty": -3.02}}, "dipole_e_Å": 0.0}, "the free molecule": {"bonded_neighbours_Å": {"P85": "H88 1.42, H86 1.42, H87 1.42"}, "loewdin_charges_e": {"P85": 0.06, "mean of all atoms": 0.05}, "homo_lumo_gap_eV": {"r²SCAN+rVV10": 6.77, "HSE06-D3(BJ)": 6.92}}, "the bound molecule": {"bonded_neighbours_Å": {"Si52": "H76 1.50, Si57 2.34, Si59 2.35, Si47 2.35", "H76": "Si52 1.50", "P85": "H88 1.42, H87 1.42, H86 1.42"}, "loewdin_charges_e": {"Si52": 0.14, "H76": -0.06, "P85": 0.06, "mean of all atoms": 0.04}, "gap_eV": {"r²SCAN+rVV10": 2.07, "HSE06-D3(BJ)": 2.5}, "dipole_e_Å": 0.08}}, "vibrations": {"method": "r²SCAN+rVV10, harmonic, with imaginary wavenumbers written as negative", "moving_atoms": "H3P", "zero_point_energy_less_the_reactants_eV": 0.02, "wavenumbers_per_cm": [2403, 2399, 2386, 1127, 1125, 993, 126, 122, 59, 52, 31, 25]}, "positions_Å": "Si47 -1.92 8.16 12.96; Si52 -1.92 9.52 14.88; Si57 -3.85 10.86 14.88; Si59 0.00 10.86 14.89; H76 -1.95 8.62 16.07; P85 -0.33 9.19 18.53; H86 0.10 8.91 19.85; H87 -1.70 9.05 18.87; H88 -0.21 7.83 18.12"}, "reactions": [{"sort": "scission of its P–H bond", "equation": "PH₃ → PH₂* + H*, opening one of the face's Si–Si bonds", "reacting_bonds": {"where_the_path's_search_began": "with the molecule's P brought to a SiH bonded to three Si, and its H to a Si atom bonded to four Si, across the bond between those", "bonds_to_form": ["P85–Si49", "H87–Si46"], "bonds_to_break": ["P85–H87", "Si49–Si46"]}, "outcome": "One saddle was found on the path.", "values": [{"quantity": "barrier, from the bound molecule to the highest saddle", "eV": {"r²SCAN+rVV10": 1.89, "HSE06-D3(BJ)": 1.8, "optB88-vdW": 1.87, "rev-vdW-DF2": 1.81, "ωB97M-V": 2.1}, "agreement": "The slab's 5 methods with dispersion span 0.30 eV, or 16% of r²SCAN+rVV10's value."}, {"quantity": "energy of the highest saddle, from the reactants apart", "eV": {"r²SCAN+rVV10": 1.74, "HSE06-D3(BJ)": 1.59, "optB88-vdW": 1.66, "rev-vdW-DF2": 1.66, "ωB97M-V": 1.92}, "agreement": "The slab's 5 methods with dispersion agree on the sign, and span 0.33 eV, or 19% of r²SCAN+rVV10's value."}, {"quantity": "reaction energy with all the products on the surface, from the reactants apart", "eV": {"r²SCAN+rVV10": 0.24, "HSE06-D3(BJ)": 0.2, "optB88-vdW": 0.14, "rev-vdW-DF2": 0.23, "ωB97M-V": 0.17}, "agreement": "The slab's 5 methods with dispersion agree on the sign, and span 0.10 eV, or 42% of r²SCAN+rVV10's value."}], "states": [{"state": "the path's start", "is": "a minimum", "energy_eV": -0.13, "lengths_Å": {"P85–Si49": 5.18, "H87–Si46": 7.47, "P85–H87": 1.42, "Si49–Si46": 2.35}, "bonded_neighbours_Å": {"Si46": "Si49 2.35, Si28 2.35, Si37 2.35, Si39 2.35", "Si49": "H73 1.50, Si56 2.34, Si58 2.34, Si46 2.35", "P85": "H88 1.42, H86 1.42, H87 1.42", "H87": "P85 1.42"}, "loewdin_charges_e": {"Si46": 0.03, "Si49": 0.14, "P85": 0.06, "H87": 0.05, "mean of all atoms": 0.04}, "gap_eV": {"r²SCAN+rVV10": 2.07, "HSE06-D3(BJ)": 2.5}, "dipole_e_Å": 0.11}, {"state": "the saddle", "is": "a saddle", "energy_eV": 1.74, "lengths_Å": {"P85–Si49": 2.25, "H87–Si46": 2.18, "P85–H87": 1.48, "Si49–Si46": 3.8}, "angles_deg": {"H87–P85–Si49": 95, "Si46–Si49–P85": 66, "P85–H87–Si46": 152, "Si49–Si46–H87": 47}, "imaginary_wavenumber_per_cm": 371, "bonded_neighbours_Å": {"Si46": "Si28 2.35, Si37 2.36, Si39 2.36", "Si49": "H73 1.49, P85 2.25, Si58 2.36, Si56 2.36", "P85": "H86 1.41, H88 1.41, H87 1.48, Si49 2.25", "H87": "P85 1.48"}, "loewdin_charges_e": {"Si46": -0.28, "Si49": 0.24, "P85": 0.41, "H87": 0.06, "mean of all atoms": 0.04}, "gap_eV": {"r²SCAN+rVV10": 1.73, "HSE06-D3(BJ)": 2.14}, "dipole_e_Å": 0.53}, {"state": "the path's end", "is": "a minimum", "energy_eV": 0.24, "lengths_Å": {"P85–Si49": 2.27, "H87–Si46": 1.49, "P85–H87": 2.92, "Si49–Si46": 4.06}, "bonded_neighbours_Å": {"Si46": "H87 1.49, Si28 2.34, Si39 2.35, Si37 2.35", "Si49": "H73 1.49, P85 2.27, Si56 2.37, Si58 2.37", "P85": "H88 1.42, H86 1.42, Si49 2.27", "H87": "Si46 1.49"}, "loewdin_charges_e": {"Si46": 0.15, "Si49": 0.25, "P85": -0.04, "H87": -0.09, "mean of all atoms": 0.04}, "gap_eV": {"r²SCAN+rVV10": 2.11, "HSE06-D3(BJ)": 2.54}, "dipole_e_Å": 0.04}], "vibrations_at_its_top": {"method": "r²SCAN+rVV10, harmonic, with imaginary wavenumbers written as negative", "moving_atoms": "H4PSi", "zero_point_energy_less_the_reactants_eV": 0.0, "wavenumbers_per_cm": [2465, 2431, 2158, 1795, 1036, 963, 720, 667, 572, 551, 434, 344, 275, 201, 100, 98, 49, -350]}, "positions_Å": {"the saddle": "Si28 5.77 4.03 11.10; Si37 3.92 1.39 12.94; Si39 7.61 1.39 12.94; Si46 5.77 2.85 13.14; Si49 5.77 5.33 16.02; Si56 3.68 5.68 14.97; Si58 7.85 5.68 14.97; H73 5.77 6.03 17.34; P85 5.77 3.17 16.67; H86 4.66 2.76 17.43; H87 5.77 2.61 15.30; H88 6.87 2.77 17.44", "the path's end": "Si28 5.77 4.07 11.02; Si37 3.84 1.34 12.97; Si39 7.69 1.34 12.97; Si46 5.77 2.68 12.89; Si49 5.77 5.14 16.12; Si56 3.73 5.65 15.03; Si58 7.80 5.65 15.03; H73 5.77 6.10 17.27; P85 5.76 3.02 16.94; H86 4.73 3.29 17.87; H87 5.77 3.60 14.07; H88 6.79 3.29 17.88"}}, {"sort": "exchange of its H with the face's Si–H", "equation": "Si–H* + PH₃ → Si–PH₂* + H₂", "reacting_bonds": {"where_the_path's_search_began": "at a SiH bonded to three Si, with that group's own hydrogen", "bonds_to_form": ["H76–H86", "P85–Si52"], "bonds_to_break": ["Si52–H76", "P85–H86"]}, "outcome": "One saddle was found on the path.", "values": [{"quantity": "barrier, from the bound molecule to the highest saddle", "eV": {"r²SCAN+rVV10": 2.19, "HSE06-D3(BJ)": 2.2, "optB88-vdW": 2.21, "rev-vdW-DF2": 2.11, "ωB97M-V": 2.61}, "agreement": "The slab's 5 methods with dispersion span 0.50 eV, or 23% of r²SCAN+rVV10's value."}, {"quantity": "energy of the highest saddle, from the reactants apart", "eV": {"r²SCAN+rVV10": 2.05, "HSE06-D3(BJ)": 1.99, "optB88-vdW": 2.0, "rev-vdW-DF2": 1.95, "ωB97M-V": 2.43}, "agreement": "The slab's 5 methods with dispersion agree on the sign, and span 0.48 eV, or 23% of r²SCAN+rVV10's value."}, {"quantity": "reaction energy with all the products on the surface, from the reactants apart", "eV": {"r²SCAN+rVV10": -0.19, "HSE06-D3(BJ)": -0.31, "optB88-vdW": -0.27, "rev-vdW-DF2": -0.24, "ωB97M-V": -0.15}, "agreement": "The slab's 5 methods with dispersion agree on the sign, and span 0.16 eV, or 84% of r²SCAN+rVV10's value."}, {"quantity": "reaction energy with the by-product in the gas, from the reactants apart", "eV": {"r²SCAN+rVV10": -0.17, "HSE06-D3(BJ)": -0.26, "optB88-vdW": -0.21, "rev-vdW-DF2": -0.19, "ωB97M-V": -0.1}, "agreement": "The slab's 5 methods with dispersion agree on the sign, and span 0.16 eV, or 94% of r²SCAN+rVV10's value."}, {"quantity": "desorption energy of the by-product, which includes the surface's relaxation afterwards, with no barrier searched for", "eV": {"r²SCAN+rVV10": 0.03, "HSE06-D3(BJ)": 0.05, "optB88-vdW": 0.06, "rev-vdW-DF2": 0.05, "ωB97M-V": 0.04}, "agreement": "The slab's 5 methods with dispersion agree on the sign, and span 0.03 eV."}], "states": [{"state": "the saddle", "is": "a saddle", "energy_eV": 2.05, "lengths_Å": {"H76–H86": 1.07, "P85–Si52": 2.49, "Si52–H76": 1.78, "P85–H86": 1.61}, "angles_deg": {"Si52–H76–H86": 119, "P85–H86–H76": 107, "H76–Si52–P85": 58, "H86–P85–Si52": 71}, "imaginary_wavenumber_per_cm": 1318, "bonded_neighbours_Å": {"Si52": "H76 1.78, Si57 2.34, Si59 2.36, Si47 2.39, P85 2.49", "H76": "Si52 1.78", "P85": "H87 1.41, H88 1.45, H86 1.61, Si52 2.49", "H86": "P85 1.61"}, "loewdin_charges_e": {"Si52": 0.17, "H76": -0.09, "P85": 0.12, "H86": 0.1, "mean of all atoms": 0.04}, "gap_eV": {"r²SCAN+rVV10": 2.01, "HSE06-D3(BJ)": 2.44}, "dipole_e_Å": 0.14}, {"state": "the path's end", "is": "a minimum", "energy_eV": -0.19, "lengths_Å": {"H76–H86": 0.74, "P85–Si52": 2.28, "Si52–H76": 5.75, "P85–H86": 4.63}, "bonded_neighbours_Å": {"Si52": "P85 2.28, Si59 2.34, Si57 2.34, Si47 2.37", "H76": "H86 0.74", "P85": "H87 1.42, H88 1.42, Si52 2.28", "H86": "H76 0.74"}, "loewdin_charges_e": {"Si52": 0.13, "H76": 0.02, "P85": 0.0, "H86": 0.05, "mean of all atoms": 0.04}, "gap_eV": {"r²SCAN+rVV10": 2.05, "HSE06-D3(BJ)": 2.49}, "dipole_e_Å": -0.07}, {"state": "the surface after the step", "is": "a minimum", "lengths_Å": {"P85–Si52": 2.28}, "bonded_neighbours_Å": {"Si52": "P85 2.28, Si59 2.34, Si57 2.34, Si47 2.37", "P85": "H87 1.42, H88 1.42, Si52 2.28"}, "loewdin_charges_e": {"Si52": 0.13, "P85": 0.0, "mean of all atoms": 0.04}, "gap_eV": {"r²SCAN+rVV10": 2.05, "HSE06-D3(BJ)": 2.49}, "band_edges_from_the_vacuum_eV": {"r²SCAN+rVV10": {"highest_filled": -5.4, "lowest_empty": -3.34}, "HSE06-D3(BJ)": {"highest_filled": -5.63, "lowest_empty": -3.14}}, "dipole_e_Å": -0.07}]}], "rates": {"about": "Rates are by transition-state theory, from each named method's energies on r²SCAN+rVV10's structures, with a value for each temperature. The spread is the range of the methods' logarithms. rev-vdW-DF2 and optB88-vdW are close kin, so their agreement shows little. Gases are ideal, with their translation, rigid rotation, symmetry number and spin. Calculated vibrations are r²SCAN+rVV10's harmonic ones, of the whole molecule and of the surface's light atoms that it engages. A small imaginary one counts as real, and any under 50 cm⁻¹ is raised to that. Estimated vibrations come from a rule of ours, which turns a gas's rigid motions into soft vibrations and is fitted to calculated ones, so their prefactors are only typical ones. On 919 calculated states, most of them outside that fit, it misses the free energy's thermal part by 12% on average (about 13-fold in a rate at 280 °C), and by far more with bulky ligands, so it's shifted to match a like calculated state where there is one. Every site is taken to cover 0.2 nm², to match the calculated one, to ignore its neighbours and to trap each molecule that strikes it while it's empty. Desorption follows from that by detailed balance. “At once” marks a constant over kT/h, about 10¹³ s⁻¹, where this theory fails and no spread is given. A reaction's rate is how fast an unreacted site is converted for good, if that were its only reaction. A product can fall back until its by-product leaves, or until a further step uses it up, which is assumed to take a second. Only the time that a site spends unreacted is counted, so a rate can exceed that step's. The rate includes the wait for a molecule, so it can't exceed the collisions, and methods that all reach that limit may still differ on the barrier. Tunnelling, other conformers and a weakly bound molecule's free gliding are left out, so the spread isn't the whole error. These are single steps on an ideal face, and not rates of growth.", "celsius": [150, 250, 350, 450], "gas_pressure_Pa": 10, "log10_collisions_with_a_site_per_second": [4.6, 4.6, 4.6, 4.5], "the_whole_molecule": {"vibrations": "calculated", "entropy_of_adsorption_J_per_mol_K_at_250_C_and_1_bar": -96, "desorption": {"log10_rate_constant_per_second": {"r²SCAN+rVV10": ["at once", "at once", "at once", 13.1], "rev-vdW-DF2": [12.8, 13.0, 13.0, 13.0], "optB88-vdW": [12.2, 12.5, 12.6, 12.7], "HSE06-D3(BJ)": [12.2, 12.5, 12.6, 12.7], "ωB97M-V": [12.5, 12.7, 12.8, 12.9], "spread": [null, null, null, 0.4]}}, "log10_share_of_sites_taken_if_it_did_not_react": {"r²SCAN+rVV10": [-8.4, -8.5, -8.6, -8.6], "rev-vdW-DF2": [-8.2, -8.4, -8.4, -8.5], "optB88-vdW": [-7.6, -7.9, -8.0, -8.1], "HSE06-D3(BJ)": [-7.6, -7.9, -8.0, -8.1], "ωB97M-V": [-7.9, -8.1, -8.3, -8.3], "spread": [0.8, 0.6, 0.6, 0.5]}}, "reactions": [{"equation": "PH₃ → PH₂* + H*, opening one of the face's Si–Si bonds", "note": "By r²SCAN+rVV10 at 350 °C its product mostly falls back, so its rate rests on the assumed further step, and would be higher if that is quicker.", "vibrations": "calculated", "over_its_transition_state_from_the_bound_molecule": {"log10_prefactor_per_second_at_250_C": 10.9, "arrhenius_activation_energy_eV_at_250_C": {"r²SCAN+rVV10": 1.84, "rev-vdW-DF2": 1.77, "optB88-vdW": 1.83, "HSE06-D3(BJ)": 1.76, "ωB97M-V": 2.06}, "log10_rate_constant_per_second": {"r²SCAN+rVV10": [-11.0, -6.8, -4.0, -1.9], "rev-vdW-DF2": [-10.1, -6.1, -3.4, -1.4], "optB88-vdW": [-10.8, -6.7, -3.8, -1.8], "HSE06-D3(BJ)": [-10.0, -6.0, -3.3, -1.3], "ωB97M-V": [-13.6, -8.9, -5.7, -3.4], "spread": [3.6, 2.9, 2.4, 2.1]}}, "log10_reverse_rate_constant_per_second": {"r²SCAN+rVV10": [-4.7, -1.3, 1.0, 2.6], "rev-vdW-DF2": [-3.9, -0.6, 1.6, 3.2], "optB88-vdW": [-4.9, -1.5, 0.9, 2.5], "HSE06-D3(BJ)": [-3.4, -0.3, 1.8, 3.4], "ωB97M-V": [-7.7, -3.7, -1.0, 0.9], "spread": [4.3, 3.4, 2.8, 2.5]}, "log10_rate_of_first_reaching_its_product_per_site_per_second": {"r²SCAN+rVV10": [-19.4, -15.3, -12.5, -10.5], "rev-vdW-DF2": [-18.3, -14.5, -11.8, -9.9], "optB88-vdW": [-18.4, -14.5, -11.9, -9.9], "HSE06-D3(BJ)": [-17.6, -13.9, -11.3, -9.4], "ωB97M-V": [-21.5, -17.0, -14.0, -11.8], "spread": [3.9, 3.1, 2.7, 2.4]}, "log10_rate_per_site_per_second_if_it_were_the_only_reaction": {"r²SCAN+rVV10": [-19.4, -15.3, -13.6, -13.1], "rev-vdW-DF2": [-18.3, -14.6, -13.4, -13.0], "optB88-vdW": [-18.4, -14.5, -12.8, -12.5], "HSE06-D3(BJ)": [-17.6, -14.0, -13.2, -12.8], "ωB97M-V": [-21.5, -17.0, -14.0, -12.7], "spread": [3.9, 3.0, 1.2, 0.6]}}, {"equation": "Si–H* + PH₃ → Si–PH₂* + H₂", "vibrations": "calculated and estimated", "over_its_transition_state_from_the_bound_molecule": {"log10_prefactor_per_second_at_250_C": 10.9, "arrhenius_activation_energy_eV_at_250_C": {"r²SCAN+rVV10": 2.04, "rev-vdW-DF2": 1.96, "optB88-vdW": 2.06, "HSE06-D3(BJ)": 2.05, "ωB97M-V": 2.46}, "log10_rate_constant_per_second": {"r²SCAN+rVV10": [-13.4, -8.7, -5.6, -3.3], "rev-vdW-DF2": [-12.4, -7.9, -4.9, -2.7], "optB88-vdW": [-13.6, -8.9, -5.7, -3.4], "HSE06-D3(BJ)": [-13.5, -8.8, -5.7, -3.4], "ωB97M-V": [-18.3, -12.8, -8.9, -6.2], "spread": [5.9, 4.9, 4.0, 3.5]}}, "log10_reverse_rate_constant_per_second": {"r²SCAN+rVV10": [-11.7, -6.8, -3.4, -0.9], "rev-vdW-DF2": [-11.1, -6.3, -3.0, -0.6], "optB88-vdW": [-12.1, -7.1, -3.6, -1.2], "HSE06-D3(BJ)": [-12.5, -7.4, -3.9, -1.4], "ωB97M-V": [-15.7, -10.0, -6.1, -3.3], "spread": [4.6, 3.7, 3.1, 2.7]}, "desorption_of_its_by_product": "at once", "log10_chance_that_a_colliding_molecule_reacts_before_it_leaves": {"r²SCAN+rVV10": [-26.4, -21.8, -18.7, -16.4], "rev-vdW-DF2": [-25.2, -20.9, -17.9, -15.7], "optB88-vdW": [-25.8, -21.4, -18.3, -16.1], "HSE06-D3(BJ)": [-25.7, -21.3, -18.2, -16.0], "ωB97M-V": [-30.9, -25.5, -21.8, -19.0], "spread": [5.7, 4.6, 3.9, 3.3]}, "log10_rate_per_site_per_second_if_it_were_the_only_reaction": {"r²SCAN+rVV10": [-21.7, -17.2, -14.1, -11.9], "rev-vdW-DF2": [-20.6, -16.3, -13.3, -11.2], "optB88-vdW": [-21.2, -16.8, -13.8, -11.5], "HSE06-D3(BJ)": [-21.1, -16.7, -13.7, -11.5], "ωB97M-V": [-26.2, -20.9, -17.2, -14.5], "spread": [5.6, 4.6, 3.9, 3.3]}}]}, "run_times": ["placing of the adsorbate's starts, by geometry alone: 2 s on 4 vCPUs (Intel Xeon).", "relaxations with a learned potential, and not DFT, 2 runs (88 atoms): 2 to 12 s each on one shared H100.", "anneals by molecular dynamics, and relaxations with a learned potential, and not DFT, 3 runs (86 to 88 atoms): 31 to 53 s each on one shared H100.", "search for poses with the learned potential PET-MAD-S 1.6.0 and D3 (88 atoms): 621 s on 16 vCPUs (Intel Xeon).", "r²SCAN+rVV10 relaxation, with the learned potential PET-MAD choosing the steps, 13 runs (84 to 88 atoms): 29 to 108 s each on 16 vCPUs (AMD EPYC, Intel Xeon).", "r²SCAN+rVV10 single point, with a search for lower electronic states, 14 runs (84 to 88 atoms): 56 to 190 s each on 16 vCPUs (AMD EPYC, Intel Xeon).", "r²SCAN+rVV10 relaxation of a molecule in the DFT code, with the learned potential PET-MAD choosing the steps, 2 runs (2 to 4 atoms): 31 to 87 s each on 8 vCPUs (Intel Xeon).", "r²SCAN+rVV10 single point of a molecule in the DFT code, with a search for lower electronic states, 2 runs (2 to 4 atoms): 21 to 51 s each on 8 vCPUs (Intel Xeon).", "search for the step's paths with the learned potential PET-MAD and D3(BJ), 2 runs (88 atoms): 1,322 to 2,399 s each on 16 vCPUs (AMD EPYC, Intel Xeon).", "first guesses at the step's saddles with the learned potential PET-MAD and D3(BJ), 2 runs (88 atoms): 184 to 204 s each on 16 vCPUs (Intel Xeon).", "searches for saddles and their ends with a learned potential, and not DFT, 6 runs (88 atoms): 24 to 187 s each on one shared H100.", "turning groups about their bonds, with no energies, 2 runs: 2 to 3 s each on 4 vCPUs (AMD EPYC).", "checks of the proposed structures with the learned potential PET-MAD and D3(BJ), 2 runs (88 atoms): 51 to 90 s each on 8 vCPUs (AMD EPYC).", "r²SCAN+rVV10 search for saddles and their ends in the DFT code, with the learned potential PET-MAD choosing the steps, 2 runs (88 atoms): 626 to 1,064 s each on 32 vCPUs (Intel Xeon).", "rev-vdW-DF2 single point of a molecule in the DFT code, with a search for lower electronic states, 2 runs (2 to 4 atoms): 30 to 31 s each on 8 vCPUs (Intel Xeon).", "optB88-vdW single point of a molecule in the DFT code, with a search for lower electronic states, 2 runs (2 to 4 atoms): 29 to 31 s each on 8 vCPUs (Intel Xeon).", "HSE06-D3(BJ) single point of a molecule in the DFT code, with a search for lower electronic states, 2 runs (2 to 4 atoms): 30 to 35 s each on 8 vCPUs (Intel Xeon).", "ωB97M-V single point of a molecule in the DFT code, with a search for lower electronic states, 2 runs (2 to 4 atoms): 63 to 87 s each on 8 vCPUs (Intel Xeon).", "rev-vdW-DF2 single point, with a search for lower electronic states, 2 runs (84 to 88 atoms): 33 to 35 s each on 16 vCPUs (AMD EPYC).", "optB88-vdW single point, with a search for lower electronic states, 2 runs (84 to 88 atoms): 45 to 68 s each on 16 vCPUs (AMD EPYC, Intel Xeon).", "HSE06-D3(BJ) single point, with a search for lower electronic states, 2 runs (84 to 88 atoms): 213 to 248 s each on 16 vCPUs (AMD EPYC).", "ωB97M-V single point, with a search for lower electronic states, 2 runs (84 to 88 atoms): 1,671 to 3,301 s each on 16 vCPUs (Intel Xeon).", "rev-vdW-DF2 single points on 3 structures in the DFT code, with a search for lower electronic states (88 atoms): 451 s on 16 vCPUs (Intel Xeon).", "optB88-vdW single points on 3 structures in the DFT code, with a search for lower electronic states (88 atoms): 171 s on 16 vCPUs (Intel Xeon).", "HSE06-D3(BJ) single points on 3 structures in the DFT code, with a search for lower electronic states (88 atoms): 2,577 s on 16 vCPUs (Intel Xeon).", "ωB97M-V single points on 3 structures in the DFT code, with a search for lower electronic states (88 atoms): 3,010 s on 16 vCPUs (AMD EPYC).", "rev-vdW-DF2 single points on 4 structures in the DFT code, with a search for lower electronic states (88 atoms): 396 s on 16 vCPUs (Intel Xeon).", "optB88-vdW single points on 4 structures in the DFT code, with a search for lower electronic states (88 atoms): 273 s on 16 vCPUs (Intel Xeon).", "HSE06-D3(BJ) single points on 4 structures in the DFT code, with a search for lower electronic states (88 atoms): 2,814 s on 16 vCPUs (Intel Xeon).", "ωB97M-V single points on 4 structures in the DFT code, with a search for lower electronic states (88 atoms): 4,687 s on 16 vCPUs (AMD EPYC).", "r²SCAN+rVV10 force constants by finite differences in the DFT code, 5 runs (84 to 88 atoms): 212 to 624 s each on 16 vCPUs (AMD EPYC, Intel Xeon).", "r²SCAN+rVV10 force constants by finite differences in the DFT code (4 atoms): 112 s on 8 vCPUs (Intel Xeon)."]}